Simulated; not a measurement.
{"formula": "CH3EuO7S", "space_group": "P4_3", "property": "orbital make-up of the electronic states", "method": {"name": "r²SCAN+rVV10, with Löwdin's projections of the states", "program": "our DFT code", "known_error": "In our tests on 61 crystals, our DFT code and VASP agreed within 0.05 eV on a centre and 1 point on a share nine times in ten, but another choice of orbitals often changes a share by 10 to 60% of itself, and typically moves a centre by 0.1 eV, or by 0.3 for an early metal's d and 0.7 for a metal's p."}, "notes": ["Our DFT code projects the states on free atoms' orbitals, made orthogonal by Löwdin's method, and our own script averages over energy, so counts and shares are approximate.", "A shell's centre is the mean energy of the middle 80% of its filled states, over all its element's atoms, and its marks are the means around their 10% and 90% points. Its count includes its share of the bonds, so a formally empty shell has one too.", "What a shell has below the lowest energy that is counted, as in the 2s bands of N, O and F, is left out, so its count can be short.", "Energies are from the valence-band top, and states are counted down to −12 eV. A shell may have gaps between its marks, so its centre is a mean and needn't be a level. Weight in a distant band can pull a mark far out, and the centre too.", "The shares of the highest filled and the lowest empty state are means over any states that are degenerate with them. Those within 0.3 eV can differ, since a flatter band nearby can outweigh that state.", "The rest of the states lies in shells that aren't named, such as most elements' outer s, or in no orbital, as between the atoms. Most metals' empty p shells aren't projected on, so their neighbours' counts and shares take in part of that weight.", "The d shell of Eu is wide enough to take in part of the neighbours' states, so its weight in the filled states can be too high.", "These states are calculated without spin–orbit coupling, which would split Eu 4f.", "The remaining notes are on the crystal's structure and ground state.", "r²SCAN puts Eu's filled 4f levels too high, which narrows the gap of a compound of divalent Eu or closes it, and its volume can be 5% too small. It also binds trivalent Eu too weakly, by about 0.6 eV for each Eu atom beyond its usual error, in our test against measurement.", "Beside the open 4f shell of trivalent Ce, Eu or Yb, the gap in r²SCAN+rVV10 usually opens at the 4f levels, and was 4 to 8 times too narrow in our tests on five oxides.", "r²SCAN+rVV10 can choose the wrong magnetic order, or give one to a crystal that really has none."], "caution": "The crystal's structure or ground state is in some doubt; see the notes after the results.", "structure": {"cell": {"a": 6.905, "c": 11.47}, "sites": [["Eu", "4a", 0.1214, 0.3785, 0], ["H", "4a", 0.0463, 0.8725, 0.9568], ["H", "4a", 0.179, 0.6074, 0.7776], ["H", "4a", 0.3881, 0.5523, 0.8202], ["C", "4a", 0.1303, 0.8758, 0.0379], ["S", "4a", 0.2249, 0.386, 0.3114], ["O", "4a", 0.0371, 0.8221, 0.332], ["O", "4a", 0.096, 0.3852, 0.2095], ["O", "4a", 0.1101, 0.4222, 0.4172], ["O", "4a", 0.1741, 0.7183, 0.0865], ["O", "4a", 0.1986, 0.6799, 0.5769], ["O", "4a", 0.2572, 0.5832, 0.8466], ["O", "4a", 0.3746, 0.5404, 0.2982]], "relaxed_in": "r²SCAN+rVV10", "starting_structure": "a measured one from the Crystallography Open Database"}, "values": {"filled_shells": {"Eu 5d": {"electrons_per_atom": 1.1, "centre_eV": -4.05, "lower_mark_eV": -7.7, "upper_mark_eV": -1.0}, "Eu 4f": {"electrons_per_atom": 6.2, "centre_eV": -0.94, "lower_mark_eV": -1.6, "upper_mark_eV": -0.3}, "H 1s": {"electrons_per_atom": 0.5, "centre_eV": -6.18, "lower_mark_eV": -8.9, "upper_mark_eV": -1.1}, "C 2p": {"electrons_per_atom": 1.9, "centre_eV": -5.81, "lower_mark_eV": -8.8, "upper_mark_eV": -3.5}, "S 3p": {"electrons_per_atom": 1.2, "centre_eV": -6.14, "lower_mark_eV": -6.8, "upper_mark_eV": -4.0}, "O 2p": {"electrons_per_atom": 4.8, "centre_eV": -3.0, "lower_mark_eV": -6.9, "upper_mark_eV": -0.5}}, "shares_within_0.3_eV_of_the_valence_band_top_percent": {"O 2p": 73, "Eu 4f": 24, "Eu 5d": 1, "the rest": 1}, "shares_within_0.3_eV_of_the_conduction_band_bottom_percent": {"Eu 4f": 85, "O 2p": 13, "the rest": 1}, "shares_of_the_highest_filled_state_percent": {"O 2p": 74, "Eu 4f": 24, "Eu 5d": 1, "the rest": 1}, "shares_of_the_lowest_empty_state_percent": {"Eu 4f": 91, "O 2p": 7, "the rest": 1}, "other_spins_edge_below_the_valence_band_top_eV": 0.15, "other_spins_edge_above_the_conduction_band_bottom_eV": 3.92, "top_and_bottom_have_opposite_spins": false}, "ground_state": {"method": "r²SCAN+rVV10", "program": "our DFT code", "energy_above_hull_meV_per_atom": 43, "magnetic_order": "ferromagnetic"}, "notes_on_the_results": {"notes": ["The remaining notes are on the crystal's structure and ground state.", "Its Eu has a moment of about 6 μB, which marks it as trivalent, or nearly so. The real trivalent ion has no moment in its ground state, since its orbital moment, which is left out here, cancels its spin. r²SCAN+rVV10 also puts its one empty majority-spin 4f level at or just above the Fermi level, which closes any real gap or makes it far too narrow."]}, "run_times": {"this_property": ["Our DFT code, r²SCAN+rVV10 single point with density of states (52 atoms, 75 k-points, 320-point k-mesh for the density of states, spin-polarised): 5.9 min on 16 vCPUs (AMD EPYC)."]}}